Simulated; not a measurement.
{"formula": "Ti2FeNiIr2In2", "space_group": "P-4m2", "property": "a calculation that gave no result", "of": {"calculation": "the spins' linear response", "settings": {"transition": "Néel", "functional": "r2SCAN"}}, "method": {"name": "the spins' linear response, for the crystal as relaxed in r²SCAN", "program": "dft"}, "notes": ["The remaining notes are on the crystal's structure and ground state.", "r²SCAN puts the magnetic metals Cr, Fe and Co too low in energy beside many of their compounds, so one that has been made can seem unstable, most of all where that element is among its competing phases.", "r²SCAN can give a metal moments that are too large, or that the real one lacks, and can choose the wrong order."], "structure": {"cell": {"a": 4.4, "c": 6.258}, "sites": [["Ti", "2g", 0, 0.5, 0.2455], ["Fe", "1a", 0, 0, 0], ["Ni", "1c", 0.5, 0.5, 0.5], ["Ir", "1b", 0.5, 0.5, 0], ["Ir", "1d", 0, 0, 0.5], ["In", "2g", 0, 0.5, 0.7471]], "relaxed_in": "r²SCAN", "starting_structure": "a calculated one from the Open Quantum Materials Database"}, "ground_state": {"method": "r²SCAN", "program": "dft", "energy_above_hull_meV_per_atom": 106, "magnetic_order": "antiferromagnetic"}, "notes_on_the_results": {"notes": ["The calculation in r²SCAN gave no ordering temperature. The response couldn't be completed, as happens where a moment dies on the finer mesh or the state is unstable, so there are no values."]}, "run_times": {"this_calculation": ["r²SCAN single point (16 atoms, 54 k-points, spin-polarised, light settings): 49 s on 4 vCPUs (Intel Xeon).", "r²SCAN single point with exchange couplings, stopped by an error (16 atoms, 384 k-points, spin-polarised): 15 min on 16 vCPUs (Intel Xeon).", "Together these used 3.9 vCPU-hours."]}}